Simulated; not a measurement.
{"formula": "BaSrNi3", "space_group": "P3m1", "property": "a calculation that gave no result", "of": {"calculation": "the spins' linear response", "settings": {"transition": "Curie", "functional": "r2SCAN"}}, "method": {"name": "the spins' linear response, for the crystal as relaxed in r²SCAN+rVV10", "program": "dft"}, "caution": "The crystal's structure or ground state is in some doubt; see the notes after the results.", "structure": {"cell": {"a": 4.097, "c": 8.905}, "sites": [["Ba", "1a", 0, 0, 0], ["Sr", "1b", "1/3", "2/3", 0.4537], ["Ni", "1a", 0, 0, 0.6895], ["Ni", "1b", "1/3", "2/3", 0.7598], ["Ni", "1c", "2/3", "1/3", 0.7192]], "relaxed_in": "r²SCAN+rVV10", "starting_structure": "a calculated one from the Open Quantum Materials Database"}, "ground_state": {"method": "r²SCAN+rVV10", "program": "dft", "energy_above_hull_meV_per_atom": 5, "magnetic_order": "ferromagnetic", "kind_of_order_is_decided_in_this_method": false}, "notes_on_the_results": {"notes": ["The calculation in r²SCAN gave no ordering temperature. The response couldn't be completed, as happens where a moment dies on the finer mesh or the state is unstable, so there are no values.", "The remaining notes are on the crystal's structure and ground state.", "The magnetic order is undecided, since the lowest states are too close to rank with confidence. DFT often gives a metal weak moments that the real one lacks, so this one's may not be real."]}, "run_times": {"this_calculation": ["r²SCAN single point (5 atoms, 144 k-points, spin-polarised, light settings): 10 s on 4 vCPUs (AMD EPYC).", "r²SCAN single point with exchange couplings, stopped by an error (5 atoms, 882 k-points, spin-polarised): 3.4 min on 16 vCPUs (AMD EPYC).", "Together these used 55 vCPU-minutes."]}}